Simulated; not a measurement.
{"film": "amorphous InGaZnO₄", "defect": "two H in an oxygen vacancy", "series": "Pairs of H in oxygen vacancies in amorphous InGaZnO₄, from site to site", "method": "Plane-wave PAW DFT in our DFT code, at the one k-point (¼, ¼, ¼) and at the film's own fixed lattice. r²SCAN found the structures, with the middle of a smooth cutoff at 330 eV in the searches and then at 540 eV. HSE06, DD-PBE0 and HISS are single points at those structures, at 510 eV. DD-PBE0 has 1/ε∞ = 0.276 of exact exchange, by the film's calculated ε∞, and HISS is a double range-separated hybrid. An even number of electrons was relaxed without spin, and then tested for a lower magnetic state in r²SCAN, but in the hybrids only at saddles with a narrow gap. \"HSE06, relaxed\" is no single point, but has each structure converged again in HSE06. At each charge DFT relaxed starting structures about the site, and for a full shell that stayed there a learned potential proposed more. The lowest form at the site was taken, which needn't be the lowest in the cell. Where hops were searched, it then settled, step by step, into any lower minimum that it reaches with its electrons kept, either over less than 0.2 eV or, if that minimum is no hop away, by a way no higher than its lowest hop. Values are for the settled form unless they say otherwise. At charge 0 only forms with both H on metals were searched, and others may lie lower. At +2, which was searched less widely, the pair is H₂, or one H on metal with a hydroxyl near it. A formation energy has the Fermi level at the conduction edge, counts O from ½O₂ and H from ½H₂ at rest, and has Kumagai and Oba's correction for a charge's images. A level (q/q′) is the Fermi level at which those charges tie. Levels are counted from the same method's conduction edge in the perfect cell, with its atoms at rest, so a negative one is in the gap and a positive one in the band. That edge is at Γ, from a 2×2×2 mesh. Electrons that spread over more than a quarter of the atoms are the band's, and give no value. Atoms' shares and charges, lengths and harmonic wavenumbers are r²SCAN's. A free energy adds the ideal gas and three modes for each atom that comes or goes, and no other change in the film's vibrations or edges. To see whether the glass itself had relaxed, each full shell's form was undone, with any missing O put back in the best of up to 25 holes. A form one hop away wasn't, and may include such a gain. It's the end of one of the lowest few hops, and others may end lower. In, Ga and Zn count as bonded to O within 2.65, 2.35 and 2.5 Å, and to H within 2.45, 2.2 and 2.25. A bond to O is broken or made if it passes that by 0.15 Å on both sides. Coordinates are in Å from the O, the vacant site, the H or the middle of two H.", "film's_making": "The film is modelled by 8 cubic, periodic and stoichiometric cells of 168 atoms, with no surface and no hydrogen of their own. A learned potential cooled each from a melt, at 10 K/ps from 1,900 to 700 K, at no pressure. r²SCAN relaxed the cells to zero pressure, though a cube keeps a shear stress of about 1 GPa, and aged them: it put a vacancy (neutral, and +2) or a proton at each O, or a hydride beside each metal atom, relaxed, undid that and relaxed again, and kept any form that was over 0.04 eV lower with no O–O or metal–metal bond. A wider search can still find lower ones. A sputtered or ALD film isn't made so, and its structure may differ.", "known_errors": "At 34 sites r²SCAN's search was repeated with twice the effort and another seed. Of their 60 forms, 49 kept their energy within 0.05 eV. Seven came out lower, by up to 0.4 eV (about 30% of r²SCAN's gap), and four higher, by up to 0.75. Forms in five compositions were relaxed again in cells eight times as large, in r²SCAN at the lower cutoff and with no new search. Some bare vacancies then gave their electrons to the band, and fell by 0.4 to 1.5 eV (30% of r²SCAN's gap or more), so the small cell can hold forms that a film wouldn't. They were all three neutral ones whose filled level lay within 0.3 eV of the conduction edge, three of 13 from there to 0.7, and seven of nine at +1 within 0.6, but none of 13 deeper forms. With electrons kept at the defect, 39 levels moved by 0.05 eV (root mean square; 4% of that gap), and 81 formation energies by 0.06, but 20 others, in which more than five atoms move over 0.5 Å, by 0.18 (15%). At the same structures, 16 r²SCAN levels differed in VASP by 0.04 eV, and 40 formation energies by 0.07 (root mean squares; 3 and 5% of the gap). From each method's conduction edge, 29 levels lay on average 0.57 eV higher in r²SCAN than in the RPA with G₀W₀'s edge, and 0.40 higher in HSE06 (19 and 14% of G₀W₀'s gap). DD-PBE0's and HISS's differed from the RPA's by 2 and 5% of it (root mean squares), though their gaps are 17% wider.", "lab_check": "We found no measured thermodynamic level or formation energy of this defect in an amorphous film, so those and their trends with composition are unchecked. HSE06's gap of amorphous InGaZnO₄ is 21% under measured ones, and DD-PBE0's and HISS's are 8 to 9% over.", "cell": {"atoms": "In24 Ga24 Zn24 O96", "side_Å": 12.92, "film's_density_g/cm³": 5.84}, "site": "cell 3, site 151 (In3Zn), an O that was chosen at random, apart from its cell's others", "that_O_in_the_perfect_film": {"its_metals_(and_how_many_O_each_has)": "Zn at 1.97 Å (4 O), In at 2.06 Å (5 O), In at 2.20 Å (5 O), In at 2.21 Å (6 O)", "Bader_charge_e": -1.3, "electron's_potential_energy_over_the_mean_at_O_eV": -0.24, "atoms_within_3.5_Å_xyz": "O 0.00 0.00 0.00; Zn -1.29 -0.25 1.46; In -0.93 0.96 -1.57; In 1.05 -1.55 -1.17; In 1.70 0.35 1.38; O -0.10 -0.61 -2.71; O 2.02 -1.74 0.88; O 0.17 -0.52 2.76; O 2.66 1.05 -0.43; O -2.27 -1.76 0.80; O -1.78 1.72 1.86; O 0.55 2.24 -2.16; O 1.26 2.42 1.89; O -0.15 -3.26 -1.07"}, "cell's_gap_eV": {"r²SCAN": 1.26, "HSE06": 2.38, "DD-PBE0": 3.33, "HISS": 3.27, "HSE06, relaxed": 2.4}, "calculated_static_permittivity_in_the_correction": 13.1, "charges": [{"charge": "+2", "starting_structures": "31, of which 1 went to another place or bonding", "hydrogen_is": "one H on metal and a hydroxyl", "hydrogen": [{"nearest_O_Å": 2.672, "its_metals": "Zn at 1.78 Å (3 O), In at 1.83 Å (4 O), In at 2.32 Å (5 O)", "other_H_Å": 3.498, "Bader_charge_e": -0.46}, {"nearest_O_Å": 0.987, "next_O_Å": 1.95, "between_those_O_Å": 2.89, "nearest_O's_metals": "Zn at 2.03 Å (3 O), In at 2.26 Å (5 O), In at 2.27 Å (6 O)", "other_H_Å": 3.498, "Bader_charge_e": 0.62}], "from_the_chosen_site_Å": 2.0, "film's_change": {"furthest_move": "Zn by 1.76 Å", "move_over_0.5_Å": "3 Zn, 5 O, 2 In and 2 Ga", "bonds_broken": "1 In–O, 1 Ga–O and 5 Zn–O", "bonds_made": "2 In–O, 1 Ga–O and 3 Zn–O"}, "H's_wavenumbers_cm⁻¹": [3355, 1514, 989, 941, 910, 625], "formation_energy_eV": {"r²SCAN": 2.66, "HSE06": 2.84, "DD-PBE0": 3.67, "HISS": 3.79, "HSE06, relaxed": 2.9}, "of_which_the_images'_correction_in_r²SCAN_eV": 0.32, "to_add_for_a_free_energy_eV": {"note": "Those two gases can't be in equilibrium together. In H₂, water sets a far lower potential for O, which wasn't calculated."}}, {"charge": "+1", "starting_structures": "2, of which 1 trapped their charge elsewhere in the film and 1 gave electrons to the conduction band", "no_form": "r²SCAN found none here, and the hybrids weren't tried."}, {"charge": "0", "starting_structures": "39", "hydrogen_is": "two H on metals", "hydrogen": [{"nearest_O_Å": 2.502, "its_metals": "Zn at 1.72 Å (3 O), In at 1.91 Å (4 O)", "other_H_Å": 2.456, "Bader_charge_e": -0.44}, {"nearest_O_Å": 2.595, "its_metals": "In at 1.90 Å (5 O), Zn at 1.96 Å (3 O), In at 1.98 Å (4 O)", "other_H_Å": 2.456, "Bader_charge_e": -0.51}], "from_the_chosen_site_Å": 1.14, "film's_change": {"furthest_move": "O by 1.20 Å", "move_over_0.5_Å": "5 O, 2 Ga, 1 Zn and 4 In", "bonds_broken": "2 In–O, 1 Ga–O and 2 Zn–O", "bonds_made": "3 In–O, 1 Ga–O and 1 Zn–O"}, "atoms_within_3.5_Å_xyz": "H -1.21 -0.11 -0.17; H 1.21 0.11 0.17; Zn -0.31 -0.50 1.25; In 0.08 0.60 -1.38; O -0.66 1.57 1.76; O 1.11 -1.08 -2.19; O -1.21 -2.29 1.06; O 1.12 -0.79 2.60; O -1.02 2.53 -1.18; In 2.74 0.12 1.30; O -1.86 0.53 -2.55; O 1.51 1.85 -2.27", "H's_wavenumbers_cm⁻¹": [1598, 1346, 1110, 879, 666, 514], "formation_energy_eV": {"r²SCAN": 4.03, "HSE06": 3.84, "DD-PBE0": 3.85, "HISS": 4.09, "HSE06, relaxed": 3.84}, "a_lower_form_one_hop_away": {"hop": "H moves among the metals", "barrier_in_r²SCAN_eV": 0.35, "formation_energy_eV": {"r²SCAN": 3.75, "HSE06": 3.62, "DD-PBE0": 3.64, "HISS": 3.89, "HSE06, relaxed": 3.64}}, "to_add_for_a_free_energy_eV": {"note": "Those two gases can't be in equilibrium together. In H₂, water sets a far lower potential for O, which wasn't calculated."}}], "level_(+2/0)_from_the_conduction_edge_eV": {"r²SCAN": 0.68, "HSE06": 0.5, "DD-PBE0": 0.09, "HISS": 0.15, "HSE06, relaxed": 0.47}, "that_level_with_the_lower_forms_one_hop_away_eV": {"r²SCAN": 0.55, "HSE06": 0.39, "DD-PBE0": -0.02, "HISS": 0.05, "HSE06, relaxed": 0.37}, "stable_charge_at_the_conduction_edge,_before_any_hop": {"r²SCAN": "+2", "HSE06": "+2", "DD-PBE0": "+2", "HISS": "+2", "HSE06, relaxed": "+2"}, "those_methods_agree_on_it": true, "formation_energy_of_this_site's_vacancy_with_no_H,_before_any_settling_elsewhere,_by_charge_eV": {"+2": {"r²SCAN": 3.18, "HSE06": 3.57, "DD-PBE0": 4.5, "HISS": 5.16, "HSE06, relaxed": 3.65}, "0": {"r²SCAN": 3.34, "HSE06": 3.1, "DD-PBE0": 3.17, "HISS": 3.58, "HSE06, relaxed": 3.12}}, "energy_of_filling_it_from_H₂,_for_each_H,_with_electrons_at_the_conduction_edge_eV": {"from charge 0 to 0": {"r²SCAN": 0.35, "HSE06": 0.37, "DD-PBE0": 0.34, "HISS": 0.26, "HSE06, relaxed": 0.36}, "from charge +2 to 0": {"r²SCAN": 0.42, "HSE06": 0.13, "DD-PBE0": -0.32, "HISS": -0.53, "HSE06, relaxed": 0.1}}, "notes": ["At charge +2, the film doesn't go back once the defect is undone, but in r²SCAN stays 0.63 eV over where it began.", "At charge 0, the film doesn't go back once the defect is undone, but in r²SCAN stays 0.31 eV over where it began.", "In DD-PBE0, the other charge is the stable one after that hop."], "note_on_the_runs": "A run of rough relaxations has up to four, with the time of all and the steps of the longest.", "run_times": ["rough r²SCAN relaxations of a search, in our DFT code, 11 runs (168 to 169 atoms): 67 to 780 s each on 4 vCPUs (AMD EPYC).", "relaxations with a learned potential, and not DFT, 2 runs (169 atoms): 6 to 7 s each on one shared H100.", "rough r²SCAN relaxations of a search, in our DFT code, 25 runs (168 to 169 atoms): 48 to 659 s each on 8 vCPUs (AMD EPYC, Intel Xeon).", "r²SCAN relaxation and single point, in our DFT code, 5 runs (168 to 169 atoms): 182 to 250 s each on 8 vCPUs (AMD EPYC, Intel Xeon).", "single points in HSE06, DD-PBE0, HISS, with the search for lower states, in our DFT code, 3 runs (168 to 169 atoms): 38 to 81 s each on one H200.", "HSE06 relaxation and single point, in our DFT code, 3 runs (168 to 169 atoms): 21 to 29 s each on one H200.", "r²SCAN force constants by finite differences, in our DFT code, 3 runs (168 to 169 atoms): 259 to 570 s each on 8 vCPUs (AMD EPYC).", "the molecule O₂ in each method, in our DFT code (2 atoms): 231 s on 8 vCPUs (AMD EPYC).", "the molecule H₂ in each method, in our DFT code (2 atoms): 114 s on 8 vCPUs (AMD EPYC).", "single points in r²SCAN, HSE06, DD-PBE0, HISS, with the search for lower states, in our DFT code (168 atoms): 125 s on one H200.", "single points in HSE06, with the search for lower states, in our DFT code (168 atoms): 37 s on one H200."]}